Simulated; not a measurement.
{"formula": "Ta0.5Ho0.5B2", "space_group": "P6/mmm", "property": "random alloy", "of": {"alloy": "Ta1-xHoxB2", "x": 0.5}, "method": {"name": "r²SCAN on a special quasirandom cell of 60 atoms, at 0 K and without the entropy of mixing", "program": "Our DFT code, and icet 4.0 for the arrangement", "known_error": "We have no test on such alloys, and in our tests on eight alloys of two metals, the mixing energy missed the measured or fitted one by 17 meV per atom on average, and by 48 in Cu–Au."}, "notes": ["Holding 4f in the core leaves false steps in volume: in our tests on insulators it was about 2% too large with Pr or Nd and 1 to 2% too small with Dy to Tm, against about 0.5% too large with La, Y or Lu. So the end members' difference in size, and the mixing energy that comes from it, can be far off where that difference is small.", "The distances are means over each shared site's 12 nearest atoms.", "Ho is calculated as trivalent, with its 4f electrons held in the core, so their moment and levels are left out. Its PAW file is pslibrary's, regenerated with an added f projector that was set by agreement with VASP.", "Holding 4f in the core leaves false steps in formation energy from one lanthanide to the next. Gd's and Lu's, with 4f in the valence, are 0.15 and 0.2 too weak on that scale. The steps are smaller in alloys. A frozen 4f shell overstates the lanthanides' contraction."], "caution": "Some of these results are doubtful; see the notes after them.", "structure": {"cell": {"a": 3.154, "c": 3.557}, "sites": [[{"Ta": 0.5, "Ho": 0.5}, "1a", 0, 0, 0], ["B", "2d", "1/3", "2/3", 0.5]], "relaxed_in": "r²SCAN", "starting_structure": "one between the relaxed TaB2 and HoB2, both begun in the structure of TaB2, which is a measured one from the Crystallography Open Database"}, "values": {"mixing_energy_meV_per_atom": -81.8, "interaction_parameter_eV_per_shared_site": -0.982, "formation_energy_eV_per_atom": -0.765, "density_g_per_cm3": 10.54, "volume_Å3_per_atom": 10.22, "volume_above_vegards_law_percent": -2.1, "mean_nearest_neighbour_distances_Å": {"Ta–B": 2.52, "Ho–B": 2.57}}, "ground_state": {"method": "r²SCAN", "program": "our DFT code", "energy_above_hull_meV_per_atom": 64}, "notes_on_the_results": {"notes": ["Among measured and predicted phases the hull is of HoTaB4 (P6/mmm), and lies 146 meV per atom below the end members in this structure, from which the mixing energy is taken.", "The mixing energy takes the end members on the cell's own k-points, and would be −81.9 meV per atom with them on their usual meshes. In our tests on small cells of metals, the k-points left errors of up to 4 meV per atom in the mixing energy.", "Neither end member was found to have moments outside the 4f shells of Ho, which are held in the core, and the cell was calculated without spin.", "The structure is the supercell's average, in TaB2's symmetry, and the atoms lie up to 0.11 Å from its sites. A learned potential took the relaxation's first steps, and DFT finished it.", "The formation energy is relative to hcp Ho (taken without spin, though weak 5d moments would lower that metal by about 20 meV per atom in r²SCAN with 4f frozen), bcc Ta and α-rhombohedral B.", "The crystal lies 64 meV per atom above another structure of this formula, one from OQMD in space group P6/mmm. That structure has a formation energy of −0.830 eV per atom and 10.2 Å³ per atom, and is listed with 6 atoms in its primitive cell. On its own mesh of k-points, that structure's gap is zero in r²SCAN."]}, "run_times": {"this_property": ["Our DFT code, r²SCAN single point, 5 runs (3 atoms): from 3 s (448 k-points, spin-polarised) to 25 s (3,600 k-points) on 4 vCPUs, summing to 38 s.", "Our DFT code, r²SCAN relaxation (3 atoms, 1,584 k-points, 5 steps): 4 s on 4 vCPUs (Intel Xeon 6975P-C).", "Our DFT code, r²SCAN relaxation (3 atoms, 8,820 k-points, 6 steps): 3 s on one H100 GPU.", "Our DFT code, r²SCAN single point with band energies (3 atoms, 2,028 k-points, bands at 540 k-points): 5 s on 4 vCPUs (Intel Xeon 6975P-C).", "Our DFT code, r²SCAN single point with density of states (3 atoms, 6,137 k-points): 4 s on 4 vCPUs (AMD EPYC 9R05).", "Our DFT code, r²SCAN+SOC single point with density of states (3 atoms, 6,137 k-points): 3 s on one H100 GPU.", "The learned potential PET-OMat, first guess at the structure, which DFT may not use (3 atoms): 10 s on 4 vCPUs (AMD EPYC).", "Our DFT code, r²SCAN single point, 5 runs (3 atoms): from 5 s (294 k-points, spin-polarised) to 6 s (1,089 k-points, spin-polarised, light settings) on 4 vCPUs (AMD EPYC), summing to 27 s.", "Our DFT code, r²SCAN single point, 2 runs: 13 s (3 atoms, 3,600 k-points) and 2.3 min (60 atoms, 180 k-points) on 16 vCPUs (AMD EPYC).", "Our DFT code, r²SCAN relaxation, 4 runs (3 atoms): from 6 s (8×8×8 k-mesh, 5 steps) to 13 s (6,800 k-points, 5 steps) on 4 vCPUs (AMD EPYC), summing to 32 s.", "Our DFT code, r²SCAN relaxation (60 atoms, 4×4×4 k-mesh, 6 steps): 97 s on 16 vCPUs (AMD EPYC).", "Our DFT code, r²SCAN single point with band energies (3 atoms, 1,440 k-points, bands at 414 k-points): 6 s on 4 vCPUs (AMD EPYC).", "The learned potential PET-OMat, relaxations of the shaken end members, with the choice of their supercell (60 atoms): 26 s on 4 vCPUs (AMD EPYC).", "icet and the learned potential PET-OMat, search for a special quasirandom structure, and its relaxation to start DFT from (60 atoms): 28 s on 4 vCPUs (AMD EPYC).", "Together these used 78 vCPU-minutes and 6 s of an H100.", "Of these, the runs added for a random alloy's supercell (methods run: r²SCAN, a learned potential) used 77 vCPU-minutes and 3 s of an H100.", "A calculation may also rest on runs that weren't added for it.", "Its runs, timed or not, include those on its pure end members."]}}